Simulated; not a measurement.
{"formula": "In2O3", "space_group": "R-3c", "property": "relaxed structure and formation energy", "method": {"name": "r²SCAN", "program": "dft", "known_error": "On oxides and halides in our tests, it missed measured formation enthalpies by 0.07 eV per atom and volumes by 1% on average. Its competing phases and elements may have used one too. Put on one zero, their energies agreed within 0.13 meV per atom in nine of ten, but about one magnetic run in fifty ended in another state."}, "notes": ["A learned potential took the relaxation's first steps, and DFT finished it. No distortion of lower symmetry was looked for, except any that an order of spins or orbitals brings, so the crystal may be unstable against one.", "The hull is built from a list of measured and predicted phases of these elements, in the same method. Most of those were relaxed by a learned potential and then loosely by DFT, which in a few left the potential's cell as it was.", "The measured crystal that matches it was made under high pressure, and may be only metastable at normal pressure.", "The formation energy is relative to tetragonal In and O₂ molecules.", "A real form can lie above another if it is made at high pressure or temperature. DFT can also misrank two forms, as r²SCAN puts rutile above anatase, and hcp Co above bcc.", "The gap of an oxide of Zn, Cd, In or tetravalent Sn in r²SCAN is often half the real one."], "structure": {"cell": {"a": 5.508, "c": 14.561}, "sites": [["In", "12c", 0, 0, 0.143], ["O", "18e", 0.2966, 0, 0.25]], "relaxed_in": "r²SCAN", "before_relaxation": {"source": "a measured one from the Crystallography Open Database", "space_group": "R-3c", "cell": {"a": 5.487, "c": 14.51}, "sites": [["In", "12c", 0, 0, 0.1427], ["O", "18e", 0.298, 0, 0.25]]}}, "values": {"formation_energy_eV_per_atom": -1.83, "energy_above_hull_meV_per_atom": 21, "cohesive_energy_eV_per_atom": 4.49, "band_gap_eV": 1.8, "gap_is_direct": false, "least_direct_gap_eV": 1.84, "density_g_per_cm3": 7.23, "volume_Å3_per_atom": 12.75, "magnetic_order": "none", "dimensions_of_bonding": 3, "is_polar": false, "nearest_neighbours_Å": {"In–O": 2.13}, "neighbours": {"In": "6 O (3 at 2.13 and 3 at 2.26 Å) [InO₆ octahedron, angles 78 to 105°]", "O": "4 In (2 at 2.13 and 2 at 2.26 Å)"}, "shortest_distances_of_other_pairs_Å": {"In–In": 3.12}, "lowest_mixture_of_other_formulas": [{"formula": "InO2", "space_group": "Pnnm", "share_of_atoms": 0.6, "formation_energy_eV_per_atom": -1.188, "structure_is_from": "the Materials Project"}, {"formula": "InO", "space_group": "I4/mmm", "share_of_atoms": 0.4, "formation_energy_eV_per_atom": -1.547, "structure_is_from": "Alexandria"}], "energy_above_that_mixture_meV_per_atom": -498}, "measured": ["Measured at an unlisted temperature: a = 5.487 Å and c = 14.510 Å (Prewitt et al., Inorganic Chemistry 8, 1985, 1969; COD 4343793). That crystal was made under high pressure. The relaxed volume is 1.1% larger. In the measured cell, the relaxed fractional coordinates put every atom within 0.01 Å of its measured place.", "The measured band gap is 3.02 ± 0.15 eV, at an unstated temperature, on single-crystalline material, taken here to be of the form with space group R-3c (King et al., Physical Review B, 2009).", "The measured bulk modulus is 176 ± 7 GPa, at room temperature, by x-ray diffraction under pressure, on a powder (García-Domene et al., Journal of Physical Chemistry C, 2015).", "The measured highest Raman-active phonon that isn't an LO mode is 590 cm⁻¹, the highest Raman-active mode, of Eg symmetry, at room temperature, by Raman scattering, on a powder (García-Domene et al., Journal of Physical Chemistry C, 2015).", "A measured gap includes the effects of vibrations and of spin–orbit coupling, which usually narrow it, and an optical one is lower again by the exciton's binding. Where the gap is indirect, a value that isn't said to be direct or indirect may be the lowest direct gap.", "Measured: band gap 3.0 eV (corundum type, approximate).", "Measured on In2O3 (cubic bixbyite, Ia-3): band gap 2.7 eV (single crystal, photoemission).", "Measured on In2O3 (Ia-3): band gap 2.7 eV.", "Measured on In2O3 (Ia-3): cohesive energy 4.46 eV per atom (heats of formation).", "Measured on In2O3 (cubic, Ia-3): cohesive energy 4.4626 eV per atom (0 K).", "Measured: density 7.3115 g/cm³ (α, corundum).", "Measured: density 7.311 g/cm³ (hexagonal).", "Measured: density 7.31 g/cm³ (rhombohedral, calculated from the unit cell).", "Measured: formation enthalpy -925.92 kJ/mol, or -1.9193 eV/atom (α, 298 K).", "Measured: formation enthalpy -925.92 kJ/mol (α, 298 K).", "Measured: optical gap 3.7 eV (corundum (α)).", "Measured on In2O3 (Ia-3): optical gap 3.7 eV.", "Measured: volume 12.61 Å³/atom (diffraction)."], "notes_on_the_results": {"notes": ["Through its 6 O, In shares a face with 1 In, edges with 3 In, and corners with 9 In (In–O–In 117 to 131°).", "The crystal lies 21 meV per atom above another structure of this formula, a measured one (COD 2310009) in space group Ia-3. That structure has a formation energy of −1.851 eV per atom and 13.1 Å³ per atom, and is listed with 40 atoms in its primitive cell. On its own mesh of k-points, that structure's gap is 1.7 eV in r²SCAN.", "The relaxed crystal is itself among the listed phases, one from the Materials Project, and the Materials Project or the COD lists a sample in its space group.", "No moments survive from a start with parallel spins.", "The band gap is indirect, from a point near k = (0.29, 0.01, 0.36) to Γ. The least direct gap lies at Γ. Here k is in the reciprocal axes of the conventional cell."]}, "run_times": {"relaxation_and_ground_state": ["r²SCAN single point, 2 runs (10 atoms): 4 s (7×7×7 k-mesh) and 5 s (4×4×4 k-mesh, spin-polarised) on 4 vCPUs (AMD EPYC).", "r²SCAN relaxation (10 atoms, 4×4×4 k-mesh, 4 steps): 4 s on 4 vCPUs (AMD EPYC).", "r²SCAN single point with band energies, 3 runs (10 atoms, 4×4×4 k-mesh): from 4 s (bands at 21 k-points) to 7 s (bands at 19 k-points) on 4 vCPUs (AMD EPYC), summing to 16 s.", "Together these used 1.9 vCPU-minutes."]}}